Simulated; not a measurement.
{"formula": "VNi6Ga", "space_group": "P4/mmm", "property": "plasma frequency and Fermi velocity", "method": {"name": "r²SCAN", "program": "The DFT code and BoltzTraP2 26.3.1", "known_error": "In our tests on 28 metals, its plasma frequencies missed the measured ones by 13% in the median and were mostly too high, most of all in the magnets Fe and FeSn, at 1.7 and 2.6 times the measured."}, "notes": ["BoltzTraP2 interpolated the bands from 224 irreducible k-points. The sums over the Fermi surface are at 300 K, without spin–orbit coupling. The plasma frequency is Drude's, unscreened. All electrons are taken to have one mean free path λ, which isn't calculated. Correlations that make electrons heavier are left out."], "values": {"plasma_frequency_eV": 1.98, "rms_fermi_velocity_1e5_m_per_s": 3.15, "resistivity_times_mean_free_path_1e-16_ohm_m2": 44.6, "lowest_plasma_frequency_eV": 1.91, "highest_plasma_frequency_eV": 2.11, "resistivity_times_mean_free_path_along_best_axis_1e-16_ohm_m2": 40.3, "resistivity_times_mean_free_path_along_worst_axis_1e-16_ohm_m2": 47.2}, "structure": {"cell": {"a": 3.525, "c": 7.034}, "sites": [["V", "1a", 0, 0, 0], ["Ni", "1c", 0.5, 0.5, 0], ["Ni", "1d", 0.5, 0.5, 0.5], ["Ni", "4i", 0, 0.5, 0.2436], ["Ga", "1b", 0, 0, 0.5]], "relaxed_in": "r²SCAN", "starting_structure": "a calculated one from the Materials Project"}, "ground_state": {"method": "r²SCAN", "program": "dft", "energy_above_hull_meV_per_atom": 0, "magnetic_order": "none"}, "notes_on_the_results": {"notes": ["The plasma frequency is 1.91 eV in the ab plane and 2.11 along c, with a root mean square of 1.98. On their own k-mesh, these sums have 0.17 states per eV and atom at the Fermi level.", "The resistivity times λ is 47.2 × 10⁻¹⁶ Ω m² in the ab plane and 40.3 along c, with a harmonic mean of 44.6."]}, "run_times": {"this_property": ["r²SCAN single point with band energies, 2 runs (8 atoms, 486 k-points): 15 s (bands at 93 k-points) and 21 s (bands at 224 k-points) on 4 vCPUs (AMD EPYC).", "r²SCAN single point with band energies (8 atoms, 486 k-points, bands at 320 k-points): 10 s on 16 vCPUs (AMD EPYC).", "BoltzTraP2, band interpolation and Boltzmann transport, 2 runs (8 atoms): 5 s (8 bands, 93 irreducible k-points) and 5 s (9 bands, 224 irreducible k-points) on 4 vCPUs (AMD EPYC).", "Together these used 5.7 vCPU-minutes."]}}